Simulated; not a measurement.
{"formula": "Mn2InCr3Se8", "space_group": "R-3m", "property": "band gap and magnetic moments under pressure", "method": {"name": "r²SCAN, from cells of slightly less and more volume with the shape and atoms relaxed, at 0 K", "program": "dft", "known_error": "In our tests of r²SCAN on nine mostly stiff crystals without moments, the gap's dE/d ln V was on average 1.0 eV from the measured one and its dE/dP 7 meV per GPa, though a soft crystal's error per GPa can be many times that, and those tests say nothing of a magnet's slopes."}, "notes": ["The remaining notes are on the crystal's structure and ground state.", "r²SCAN can choose the wrong magnetic order, or give one to a crystal that really has none."], "caution": "The crystal's structure or ground state is in some doubt; see the notes after the results.", "values": {"gap_slope_with_pressure_meV_per_GPa": -31.1, "gap_slope_with_log_volume_eV": 2.19, "least_direct_gap_slope_with_log_volume_eV": -1.19, "log_moment_slope_with_log_volume": 0.28, "hydrostatic_bulk_modulus_GPa": 70.2}, "structure": {"cell": {"a": 7.613, "c": 18.903}, "sites": [["Mn", "6c", 0, 0, 0.3738], ["In", "3a", 0, 0, 0], ["Cr", "9d", 0.5, 0, 0.5], ["Se", "6c", 0, 0, 0.239], ["Se", "18h", 0.1578, 0.8422, 0.0922]], "relaxed_in": "r²SCAN", "starting_structure": "a calculated one, made by putting other elements into a structure from the Materials Project or the Crystallography Open Database and relaxing it with the learned potential PET-OMat"}, "ground_state": {"method": "r²SCAN", "program": "dft", "energy_above_hull_meV_per_atom": 19, "band_gap_eV": 0.46, "magnetic_order": "ferromagnetic"}, "notes_on_the_results": {"notes": ["With 2% less and more volume (steps of 0.02 in ln V), and the shape and atoms relaxed, in the same magnetic order, the pressure changes by +1.46 and −1.34 GPa, which is a bulk modulus of 70.2 GPa. Each 1% of volume changes a by 0.35% and c by 0.29%.", "The r²SCAN gap changes by −47 meV when squeezed and by +41 meV when stretched, so dE/d ln V is 2.19 eV and dE/dP is −31.1 meV per GPa.", "The least direct gap changes by +24 meV when squeezed and by −24 meV when stretched, so its dE/d ln V is −1.19 eV and its dE/dP is 17.0 meV per GPa.", "The integral of the spin density's size, which is 1.47 μB per atom, changes by −0.55% when squeezed and by +0.56% when stretched, so d ln m/d ln V is 0.28. The net moment doesn't change.", "The remaining notes are on the crystal's structure and ground state.", "The gap depends on the magnetic order: on the k-points of the final runs in r²SCAN, an order with opposed spins at +2.7 meV per Mn or Cr atom has a gap about 0.5 eV wider than the given order's.", "Without a U, the gap in r²SCAN of a compound with moments on an open d shell can be several times too narrow."]}, "run_times": {"this_property": ["r²SCAN relaxation in a fixed cell, 5 runs (14 atoms, 5×5×5 k-mesh, spin-polarised): from 15 s (1 step) to 25 s (4 steps) on 16 vCPUs (AMD EPYC), summing to 98 s.", "r²SCAN single point with band energies, 3 runs (14 atoms, 5×5×5 k-mesh, spin-polarised): from 13 s (bands at 16 k-points) to 16 s (bands at 15 k-points) on 16 vCPUs (AMD EPYC), summing to 44 s.", "Together these used 38 vCPU-minutes."]}}